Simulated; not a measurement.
{"formula": "Pt2Al", "space_group": "Pmma", "property": "relaxed structure and formation energy", "method": {"name": "r²SCAN", "program": "our DFT code", "known_error": "On alloys and other crystals with few anions or none in our tests, it missed measured formation enthalpies by 0.05 eV per atom and volumes by 1.5% on average. Its competing phases and elements may have used one too. Put on one zero, their energies agreed within 0.13 meV per atom in nine of ten, but about one magnetic run in fifty ended in another state."}, "notes": ["A learned potential took the relaxation's first steps, and DFT finished it. No distortion of lower symmetry was looked for, except any that an order of spins or orbitals brings, so the crystal may be unstable against one.", "The values with spin–orbit coupling rest on a further run, with no atom moved. All the others leave it out. In our tests on six compounds, our DFT code and VASP differed by 0.01 eV per atom on average in the coupling's effect on the formation energy.", "The hull is built from a list of measured and predicted phases of these elements, in the same method. Most of those were relaxed by a learned potential and then loosely by DFT, which in a few left the potential's cell as it was.", "In our tests the cohesive energies of 22 transition metals missed by 0.4 eV per atom on average, and a compound carries its elements' errors in proportion.", "The states at the Fermi level are averaged over about 0.1 eV.", "A label such as Pt1 counts that element's sites, in the structure's order.", "The formation energy is relative to fcc Pt and fcc Al."], "structure": {"cell": {"a": 16.36, "b": 3.924, "c": 5.462}, "sites": [["Pt", "2a", 0, 0, 0], ["Pt", "2f", 0.25, 0.5, 0.2269], ["Pt", "4i", 0.1564, 0, 0.4476], ["Pt", "4i", 0.1676, 0, 0.9437], ["Pt", "4j", 0.0692, 0.5, 0.702], ["Al", "2c", 0, 0, 0.5], ["Al", "2f", 0.25, 0.5, 0.7056], ["Al", "4j", 0.0913, 0.5, 0.1896]], "relaxed_in": "r²SCAN", "before_relaxation": {"source": "a calculated one from the Materials Project", "space_group": "Pmma", "cell": {"a": 16.37, "b": 3.925, "c": 5.464}, "sites": [["Pt", "2a", 0, 0, 0], ["Pt", "2f", 0.25, 0.5, 0.2291], ["Pt", "4i", 0.1563, 0, 0.4489], ["Pt", "4i", 0.1677, 0, 0.945], ["Pt", "4j", 0.0691, 0.5, 0.7027], ["Al", "2c", 0, 0, 0.5], ["Al", "2f", 0.25, 0.5, 0.7076], ["Al", "4j", 0.0911, 0.5, 0.1908]]}}, "values": {"formation_energy_eV_per_atom": -0.905, "energy_above_hull_meV_per_atom": 0, "cohesive_energy_eV_per_atom": 5.89, "band_gap_eV": 0.0, "states_at_fermi_level_per_eV_per_atom": 0.17, "unenhanced_sommerfeld_coefficient_mJ_per_K2_per_mol_of_atoms": 0.4, "density_g_per_cm3": 15.8, "volume_Å3_per_atom": 14.61, "magnetic_order": "none", "formation_energy_with_spin_orbit_eV_per_atom": -0.872, "band_gap_with_spin_orbit_eV": 0.0, "states_at_fermi_level_with_spin_orbit_per_eV_per_atom": 0.19, "dimensions_of_bonding": 3, "is_polar": false, "nearest_neighbours_Å": {"Pt–Al": 2.52}, "neighbours": {"Pt1 and Pt5": "6 Al at 2.52 to 2.96 Å and 6 Pt at 2.76 to 2.86 Å", "Pt2": "4 Al (2 at 2.60, 1 at 2.61 and 1 at 2.85 Å) and 8 Pt (4 at 2.77 and 4 at 2.84 Å) [cuboctahedron]", "Pt3": "5 Al (1 at 2.58, 2 at 2.64 and 2 at 2.86 Å) and 7 Pt at 2.72 to 3.06 Å [cuboctahedron]", "Pt4": "4 Al (2 at 2.69 and 2 at 2.71 Å) and 8 Pt at 2.69 to 2.86 Å [cuboctahedron]", "Al1": "8 Pt (4 at 2.52, 2 at 2.58 and 2 at 2.73 Å) and 4 Al at 2.99 Å [distorted cuboctahedron]", "Al2": "12 Pt at 2.61 to 2.96 Å [cuboctahedron]", "Al3": "10 Pt at 2.60 to 2.82 Å and 2 Al at 2.99 Å [cuboctahedron]"}, "lowest_mixture_of_other_formulas": [{"formula": "Pt11Al5", "space_group": "P2/m", "share_of_atoms": 0.667, "formation_energy_eV_per_atom": -0.857, "structure_is_by_analogy": true}, {"formula": "Pt5Al3", "space_group": "Pbam", "share_of_atoms": 0.333, "formation_energy_eV_per_atom": -0.96, "structure_is_from": "the Materials Project"}], "energy_above_that_mixture_meV_per_atom": -14}, "measured": ["Measured: formation enthalpy -264 kJ/mol (quoted from the de Boer 1988 and Pretorius 1991 compilations)."], "notes_on_the_results": {"notes": ["Another structure of this formula, one from the Materials Project in space group Pnma, lies 3 meV per atom above the crystal, which counts as a tie, and has nearly the same volume.", "The relaxed crystal is itself among the listed phases, one from the Materials Project, and the Materials Project or the COD lists a sample in its space group.", "No lower state came from starting with parallel spins."]}, "run_times": {"relaxation_and_ground_state": ["Our DFT code, r²SCAN single point (24 atoms, 24 k-points, spin-polarised): 29 s on 4 vCPUs (AMD EPYC).", "Our DFT code, r²SCAN single point, 4 runs (24 atoms): from 11 s (112 k-points, light settings) to 20 s (252 k-points) on 16 vCPUs (AMD EPYC), summing to 67 s.", "Our DFT code, r²SCAN relaxation (24 atoms, 120 k-points, 5 steps): 21 s on 16 vCPUs (AMD EPYC).", "Our DFT code, r²SCAN single point with band energies (24 atoms, 120 k-points, bands at 138 k-points): 28 s on 16 vCPUs (AMD EPYC).", "Our DFT code, r²SCAN single point with density of states (24 atoms, 72 k-points, 576-point k-mesh for the density of states): 26 s on 16 vCPUs (AMD EPYC).", "Our DFT code, r²SCAN+SOC single point with density of states (24 atoms, 72 k-points, 576-point k-mesh for the density of states): 80 s on 16 vCPUs (AMD EPYC).", "Together these used 61 vCPU-minutes."]}}